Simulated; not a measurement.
{"formula": "CsGeCl3", "space_group": "R3m", "property": "formation and cohesive energy", "units": {"formation energy": "eV per atom", "cohesive energy": "eV per atom"}, "notes": ["These energies are for 0 K, without zero-point motion, and without spin–orbit coupling unless their method names it.", "The starting structure is a calculated one from the Materials Project, with 5 atoms in the primitive cell.", "A method without structure_from relaxed the crystal itself. Its time sums all of its runs on this crystal, with any search of magnetic orders. A method with structure_from starts from that ground state, whose runs its time leaves out, and so does one with relaxed_again_from, which then relaxes the crystal by its own method. Runs on elements and free atoms, which many crystals share, are mostly left out too. Machines differ, so like runs' times can differ severalfold. K-points are counted before symmetry."], "caution": "Some of these results are doubtful; see the notes after them.", "calculated": {"the local density approximation": [{"method": "LDA", "program": "our DFT code", "notes": ["Its PAW files were made for PBE, and in tests two programs' LDA formation energies typically differed by 0.01 eV per atom, and by 0.02 in oxides."], "values": {"formation energy": -1.545}, "vCPU_hours": 0.037, "longest_run": "Our DFT code, LDA relaxation (5 atoms, 250 k-points, 5 steps): 7 s on 4 vCPUs (AMD EPYC)"}], "GGAs": [{"method": "BLYP", "program": "our DFT code", "caution": "Some of these results are doubtful; see the notes after them.", "values": {"formation energy": -1.436}, "vCPU_hours": 0.066, "longest_run": "Our DFT code, BLYP relaxation (5 atoms, 54 k-points, 10 steps): 36 s on 4 vCPUs (Intel Xeon)"}, {"method": "PBE", "program": "VASP 6.6.1", "values": {"formation energy": -1.391}}, {"method": "PBE", "program": "our DFT code", "values": {"formation energy": -1.4}, "vCPU_hours": 0.027, "longest_run": "Our DFT code, PBE relaxation (5 atoms, 54 k-points, 6 steps): 6 s on 4 vCPUs (AMD EPYC)"}, {"method": "PBEsol", "program": "our DFT code", "values": {"formation energy": -1.412}, "vCPU_hours": 0.026, "longest_run": "Our DFT code, PBEsol relaxation (5 atoms, 54 k-points, 5 steps): 5 s on 4 vCPUs (AMD EPYC)"}, {"method": "PBEsol", "program": "VASP 6.6.1", "values": {"formation energy": -1.402}}, {"method": "revPBE", "program": "our DFT code", "caution": "Some of these results are doubtful; see the notes after them.", "values": {"formation energy": -1.349}, "vCPU_hours": 0.038, "longest_run": "Our DFT code, revPBE relaxation (5 atoms, 54 k-points, 12 steps): 9 s on 4 vCPUs (AMD EPYC)"}, {"method": "RPBE", "program": "our DFT code", "caution": "Some of these results are doubtful; see the notes after them.", "values": {"formation energy": -1.369}, "vCPU_hours": 0.04, "longest_run": "Our DFT code, RPBE relaxation (5 atoms, 54 k-points, 13 steps): 10 s on 4 vCPUs (AMD EPYC)"}], "GGAs with dispersion forces": [{"method": "BEEF-vdW", "program": "VASP 6.6.1", "values": {"formation energy": -1.534}}, {"method": "optB86b-vdW", "program": "VASP 6.6.1", "values": {"formation energy": -1.563}}, {"method": "optB88-vdW", "program": "VASP 6.6.1", "values": {"formation energy": -1.604}}, {"method": "PBE+D3", "program": "our DFT code", "values": {"formation energy": -1.505}, "vCPU_hours": 0.036, "longest_run": "Our DFT code, PBE+D3 single point with band energies (5 atoms, 54 k-points, bands at 69 k-points): 6 s on 4 vCPUs (AMD EPYC)"}, {"method": "rev-vdW-DF2", "program": "VASP 6.6.1", "values": {"formation energy": -1.526}}, {"method": "revPBE+D3", "program": "our DFT code", "values": {"formation energy": -1.513}, "vCPU_hours": 0.038, "longest_run": "Our DFT code, revPBE+D3 single point with band energies (5 atoms, 54 k-points, bands at 69 k-points): 6 s on 4 vCPUs (AMD EPYC)"}, {"method": "rVV10", "program": "VASP 6.6.1", "values": {"formation energy": -1.58}}, {"method": "vdW-DF-cx", "program": "VASP 6.6.1", "values": {"formation energy": -1.517}}, {"method": "vdW-DF2", "program": "VASP 6.6.1", "values": {"formation energy": -1.646}}, {"method": "vdW-DF3-opt2", "program": "VASP 6.6.1", "values": {"formation energy": -1.547}}], "meta-GGAs": [{"method": "LAK", "program": "VASP 6.6.1", "values": {"formation energy": -1.609}}, {"method": "MS2", "program": "VASP 6.6.1", "values": {"formation energy": -1.423}}, {"method": "revTPSS", "program": "VASP 6.6.1", "notes": ["In our tests this functional took one or more elements, which it isn't run on, to energies that seem too low by over 0.1 eV per atom. A compound could do the same."], "values": {"formation energy": -1.385}}, {"method": "r²SCAN", "program": "our DFT code", "values": {"formation energy": -1.536, "cohesive energy": 3.23}, "vCPU_hours": 0.031, "longest_run": "Our DFT code, r²SCAN single point with band energies (5 atoms, 54 k-points, bands at 69 k-points): 7 s on 4 vCPUs (AMD EPYC)"}, {"method": "r²SCAN", "program": "VASP 6.6.1", "values": {"formation energy": -1.529, "cohesive energy": 3.21}}, {"method": "r²SCAN", "program": "ABINIT 10.8.3", "values": {"formation energy": -1.532}}, {"method": "r²SCAN+D3", "program": "our DFT code", "values": {"formation energy": -1.586}, "vCPU_hours": 0.052, "longest_run": "Our DFT code, r²SCAN+D3 relaxation (5 atoms, 54 k-points, 5 steps): 25 s on 4 vCPUs (Intel Xeon)"}, {"method": "r²SCAN+D4", "program": "our DFT code", "values": {"formation energy": -1.571}, "vCPU_hours": 0.057, "longest_run": "Our DFT code, r²SCAN+D4 relaxation (5 atoms, 54 k-points, 6 steps): 28 s on 4 vCPUs (Intel Xeon)"}, {"method": "r²SCAN+rVV10", "program": "our DFT code", "values": {"formation energy": -1.599, "cohesive energy": 3.35}, "vCPU_hours": 0.039, "longest_run": "Our DFT code, r²SCAN+rVV10 single point with band energies (5 atoms, 54 k-points, bands at 69 k-points): 9 s on 4 vCPUs (AMD EPYC)"}, {"method": "r²SCAN-L", "program": "VASP 6.6.1", "notes": ["In our tests this functional took one or more elements, which it isn't run on, to energies that seem too low by over 0.1 eV per atom. A compound could do the same."], "values": {"formation energy": -1.498}}, {"method": "SCAN", "program": "VASP 6.6.1", "values": {"formation energy": -1.55}}], "hybrid functionals": [{"method": "B3LYP", "program": "our DFT code", "caution": "Some of these results are doubtful; see the notes after them.", "values": {"formation energy": -1.483}, "vCPU_hours": 0.28, "longest_run": "Our DFT code, B3LYP relaxation (5 atoms, 32 k-points, 9 steps): 32 s on 16 vCPUs (Intel Xeon)"}, {"method": "HSE06", "program": "our DFT code", "values": {"formation energy": -1.42}, "vCPU_hours": 0.22, "longest_run": "Our DFT code, HSE06 relaxation (5 atoms, 32 k-points, 6 steps): 34 s on 16 vCPUs (AMD EPYC)"}, {"method": "HSE06", "program": "VASP 6.6.1", "values": {"formation energy": -1.409}}, {"method": "HSE06+D3", "program": "our DFT code", "values": {"formation energy": -1.546}, "vCPU_hours": 0.17, "longest_run": "Our DFT code, HSE06+D3 relaxation (5 atoms, 32 k-points, 3 steps): 16 s on 16 vCPUs (Intel Xeon)"}, {"method": "HSEsol", "program": "our DFT code", "values": {"formation energy": -1.434}, "vCPU_hours": 0.36, "longest_run": "Our DFT code, HSEsol relaxation (5 atoms, 32 k-points, 6 steps): 51 s on 16 vCPUs (Intel Xeon)"}, {"method": "PBE0", "program": "our DFT code", "values": {"formation energy": -1.429}, "vCPU_hours": 0.14, "longest_run": "Our DFT code, PBE0 relaxation (5 atoms, 32 k-points, 6 steps): 17 s on 16 vCPUs (AMD EPYC)"}, {"method": "r²SCAN0", "program": "our DFT code", "values": {"formation energy": -1.527}, "vCPU_hours": 0.14, "longest_run": "Our DFT code, r²SCAN0 relaxation (5 atoms, 32 k-points, 6 steps): 17 s on 16 vCPUs (AMD EPYC)"}, {"method": "r²SCANh", "program": "our DFT code", "values": {"formation energy": -1.533}, "vCPU_hours": 0.17, "longest_run": "Our DFT code, r²SCANh relaxation (5 atoms, 32 k-points, 4 steps): 23 s on 16 vCPUs (Intel Xeon)"}]}, "without_a_value": [{"methods": ["AM05 in VASP"], "why": "It ran, and gave no value of this that we count. Its report says: Elemental Cl couldn't be calculated in AM05, so there is no formation energy."}, {"methods": ["OFR2 in VASP"], "why": "Our set-up doesn't run it."}], "notes_on_the_results": {"notes_on_several_methods": [{"methods": ["BLYP", "revPBE", "RPBE", "B3LYP"], "note": "Its relaxation moved far from the starting structure, so its bonding may differ from the real crystal's."}]}}